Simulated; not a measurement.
{"formula": "Yb2CuGe6", "space_group": "Amm2", "property": "plasma frequency and Fermi velocity", "method": {"name": "r²SCAN", "program": "The DFT code and BoltzTraP2 26.3.1", "known_error": "In our tests on 28 metals, its plasma frequencies missed the measured ones by 13% in the median and were mostly too high, most of all in the magnets Fe and FeSn, at 1.7 and 2.6 times the measured."}, "notes": ["BoltzTraP2 interpolated the bands from 546 irreducible k-points. The sums over the Fermi surface are at 300 K, without spin–orbit coupling. The plasma frequency is Drude's, unscreened. All electrons are taken to have one mean free path λ, which isn't calculated. Correlations that make electrons heavier are left out.", "The remaining notes are on the crystal's structure and ground state.", "A real form can lie above another if it is made at high pressure or temperature. DFT can also misrank two forms, as r²SCAN puts rutile above anatase, and hcp Co above bcc.", "r²SCAN binds trivalent Yb too weakly, by about 0.6 eV for each Yb atom beyond its usual error, and divalent YbCl₂ by 0.4, in our tests against measurement. It also puts Yb's filled 4f levels too high, which narrows the gap of a compound of divalent Yb or closes it."], "caution": "The crystal's structure or ground state is in some doubt; see the notes after the results.", "structure": {"cell": {"a": 4.074, "b": 3.983, "c": 21.533}, "sites": [["Yb", "2a", 0, 0, 0], ["Yb", "2a", 0, 0, 0.3354], ["Cu", "2b", 0.5, 0, 0.5562], ["Ge", "2a", 0, 0, 0.6164], ["Ge", "2a", 0, 0, 0.7312], ["Ge", "2b", 0.5, 0, 0.1176], ["Ge", "2b", 0.5, 0, 0.2328], ["Ge", "2b", 0.5, 0, 0.4477], ["Ge", "2b", 0.5, 0, 0.8781]], "relaxed_in": "r²SCAN", "starting_structure": "a calculated one from the Materials Project"}, "values": {"plasma_frequency_eV": 3.87, "rms_fermi_velocity_1e5_m_per_s": 4.49, "resistivity_times_mean_free_path_1e-16_ohm_m2": 16.0, "lowest_plasma_frequency_eV": 2.07, "highest_plasma_frequency_eV": 4.55, "resistivity_times_mean_free_path_along_best_axis_1e-16_ohm_m2": 11.9, "resistivity_times_mean_free_path_along_worst_axis_1e-16_ohm_m2": 46.0}, "ground_state": {"method": "r²SCAN", "program": "dft", "energy_above_hull_meV_per_atom": 68, "magnetic_order": "none"}, "notes_on_the_results": {"notes": ["The plasma frequency is 4.55 eV along a, 4.45 along b and 2.07 along c, with a root mean square of 3.87. On their own k-mesh, these sums have 0.55 states per eV and atom at the Fermi level.", "The resistivity times λ is 11.9 × 10⁻¹⁶ Ω m² along a, 12.2 along b and 46.0 along c, with a harmonic mean of 16.0.", "The remaining notes are on the crystal's structure and ground state.", "Another structure of this formula, one from the Materials Project in space group C2/m, lies 63 meV per atom below the crystal.", "Spin–orbit coupling takes the ground state's density of states at the Fermi level from 0.58 to 1.25 per eV per atom. So large a change may come from a sharp peak, and is then unreliable."]}, "run_times": {"this_property": ["r²SCAN single point with band energies (9 atoms, 240 k-points, bands at 96 k-points): 50 s on 4 vCPUs (AMD EPYC).", "r²SCAN single point with band energies, 4 runs (9 atoms, 240 k-points): from 20 s (bands at 239 k-points) to 37 s (bands at 546 k-points) on 16 vCPUs (AMD EPYC), summing to 1.8 min.", "BoltzTraP2, band interpolation and Boltzmann transport, 3 runs (9 atoms, 17 bands): from 9 s (96 irreducible k-points) to 18 s (546 irreducible k-points) on 4 vCPUs (AMD EPYC), summing to 41 s.", "Together these used 35 vCPU-minutes."]}}